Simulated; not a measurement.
{"formula": "TaMnFeGe", "space_group": "F-43m", "property": "refractive index and optical absorption", "method": {"name": "r²SCAN by independent particles, moved to HSE06's gap, without excitons, local fields, phonons or spin–orbit coupling", "program": "dft"}, "notes": ["The onsets share the error of HSE06's gap. In our tests on eight compounds of Cr, Fe, Co or Ni without moments, HSE06's gap was always wider than the measured one, by 0.5 to 2.3 eV, about as much as it lay above plain r²SCAN's.", "The remaining notes are on the crystal's structure and ground state.", "r²SCAN puts the magnetic metals Cr, Fe and Co too low in energy beside many of their compounds, so one that has been made can seem unstable, most of all where that element is among its competing phases.", "In an intermetallic compound, boride, carbide or silicide of a transition metal, the gap in r²SCAN can be too wide as well as too narrow."], "caution": "Some of these results are doubtful; see the notes after them.", "structure": {"cell": {"a": 5.872}, "sites": [["Ta", "4a", 0, 0, 0], ["Mn", "4c", 0.25, 0.25, 0.25], ["Fe", "4d", 0.75, 0.75, 0.75], ["Ge", "4b", 0.5, 0.5, 0.5]], "relaxed_in": "r²SCAN", "starting_structure": "a calculated one from the Open Quantum Materials Database"}, "values": {"refractive_index_at_long_wavelengths": 4.46, "electronic_permittivity": 19.9, "refractive_index_at_589_nm": 5.44, "abbe_number": null, "onset_of_direct_absorption_at_1_per_μm_eV": 1.98, "onset_above_band_gap_eV": 0.68, "onset_of_direct_absorption_at_10_per_μm_eV": 2.38, "direct_absorption_at_589_nm_per_μm": 4.6, "efficiency_of_an_ideal_solar_cell_0.5_μm_thick_by_direct_absorption_percent": 13.4}, "ground_state": {"method": "r²SCAN", "program": "dft", "energy_above_hull_meV_per_atom": 171, "magnetic_order": "none"}, "notes_on_the_results": {"notes": ["The shift to HSE06's gap, of 1.21 eV, is probably set by d or f levels. It would then be false for the other transitions, and this spectrum far from the real one.", "Every transition is moved up by 1.21 eV, which makes the least direct gap 1.98 eV, as in HSE06. The band gap in HSE06 is 1.30 eV, and without phonons nothing is absorbed between the two.", "The transition across r²SCAN's least direct gap, at Γ, is weak: its Kane energy 2|p|²/m is 0.64 eV, as a mean over polarisations. Several states lie at each end, and the Kane energy is summed over those at one end. The first transition at that point whose mean Kane energy is 1 eV or more lies 2.37 eV higher.", "Up to 9 eV, the mean ε₂, smoothed, has peaks of 34 at 3.3 eV, 37 at 4.0 eV, 34 at 4.7 eV and 15 at 6.4 eV.", "Light of 589 nm lies above the direct gap, so the index there is the real part of a complex one, which we haven't tested and which can change fast with the wavelength. The index rises by 0.7026 from 656 to 486 nm, for an Abbe number of 6.3, which doesn't count, since the crystal absorbs at or near those wavelengths.", "Sunlight (AM1.5G) offers 35.8 mA/cm² above the band gap of 1.30 eV, of which a film 500 nm thick on a mirror, with no reflection at its front, absorbs 14.9 by direct transitions. With only the radiative loss of a perfect absorber with that gap, a film's efficiency would be 13.4%. With so indirect a gap a real film also absorbs with a phonon's help, as silicon does, and could be far more efficient. That is as uncertain as the absorption near the edge.", "The shift exceeds the gap that it corrects, so the strength of the absorption near the edge is uncertain.", "Spin–orbit coupling, which is left out, narrows the least direct gap by 0.09 eV, and may move the onsets by as much."], "on_the_method": {"known_error": "In our test on pyrite, in which so large a shift was set by d levels, this method put the edge of absorption over 1 eV too high."}}, "run_times": {"this_property": ["HSE06 single point with band energies (4 atoms, 7×7×7 k-mesh, bands at 4 k-points): 20 s on 16 vCPUs (AMD EPYC).", "r²SCAN single point with independent-particle optics, 2 runs (4 atoms, 9×9×9 k-mesh): 9 s (1 k-point for the optics, 21 empty bands) and 41 s (28 empty bands) on 4 vCPUs (AMD EPYC).", "Together these used 8.7 vCPU-minutes."]}}